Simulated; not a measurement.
{"compound": "Al2(NMe2)4(Me)2", "formula": "C10H30Al2N4", "g_per_mol": 260.3, "ligands_with_charges_guessed_from_their_bond_lengths": {"NMe2": "C[N-]C, bound 2 by 1 N, 2 by 1 N to 2 metal atoms in the start", "Me": "[CH3-], bound by 1 C in the start"}, "crystal": "This packing is hypothetical. The start is the measured structure of Ga2(NMe2)4(Me)2 (at 173 K, Jolin A. Jegier et al., 2001, doi:10.1021/ic010724r; COD 4320545), with its Ga replaced by Al. A real crystal of the compound, if there is one, may pack or join in another way, which would probably make it less volatile. Some of its sites were disordered, and only one of each was kept. As it's used here, it's in P2_1/c and is made of molecules, with 4 C10H30Al2N4 in a primitive cell.", "method": "Plane-wave PAW DFT in VASP 6.6.1, at 520 eV, without spin–orbit coupling. rev-vdW-DF2 relaxed the crystal, with its cell and in its starting symmetry unless a mode at Γ proved clearly unstable, and the free molecule. r²SCAN-D4, r²SCAN+rVV10 and, in all but the dearest crystals, PBE0-D4 are single points on those structures. The compound is taken to stay this crystal and to evaporate whole: melting, other crystal forms, the loss of a ligand and decomposition weren't calculated, so a value doesn't show that it can be sublimed. Each molecule is in a cube that keeps it over 9 Å from its images, with a dipole correction. The crystal's k-mesh is 2×2×1 for its energies, in a primitive cell of 8.5×12.4×15.1 Å, and repeats over at least 10.5 Å for its relaxation. PBE0's exact exchange is cut off at 7 Å in both phases. No other size of molecule was tried in the vapour. Every method shares rev-vdW-DF2's harmonic vibrations. The crystal has no thermal expansion or disorder, which overstates the entropy of sublimation and the pressure. The gas is ideal, with one conformer and any mirror image. Above its melting point the real pressure is the liquid's, which is lower. The vibrations come from finite differences, of 0.007 Å in the gas and 0.007 Å in the crystal, in a cell of 368 atoms at one k-point, with Phonopy and no dipole–dipole correction. Imaginary modes count as real, and none as under 8 cm⁻¹. By our own approximation, each group that can turn has a weak further spring, so that its entropy tends to a free rotor's and doesn't grow without limit.", "known_errors": ["In a check against measurements, rev-vdW-DF2 met our marks for enthalpies and temperatures, but missed our mark for changes between like compounds. They're mostly halides, carbonyls, cyclopentadienyls and β-diketonates, with no amide or alkoxide. Some vibrations, single points and gases' shapes were redone after its first scores.", "On 69 measured crystals the enthalpy's mean error was 13% in rev-vdW-DF2, 13% in r²SCAN-D4, 19% in r²SCAN+rVV10 and 11% in PBE0-D4, with biases of +8%, +3%, +17% and +3%. Part of that is the measurements', as two of one compound differ by 13% on average, in the 39 that have several. In rev-vdW-DF2 the change between 92 like pairs was off by 14 kJ/mol (81% of its mean size), with the right sign in 40 of the 53 changes of 10 kJ/mol or more.", "On 29, the kelvins at which a measured pressure is reached were off by 8%, 12%, 8% and 12%, in that order of methods, and the pressures by a mean 1.0, 1.6, 1.0 and 1.7 powers of ten. For the 16 metal-organics, hypothetical packings included, log10 of the calculated pressure over the measured one averaged +1.2, +1.9, +0.1 and +2.4, and 9 M(acac)3's entropies of sublimation were 12 to 20% too high, which r²SCAN+rVV10's high enthalpies offset.", "Hypothetical packings were off by 24% in 25 enthalpies and 15% in 6 temperatures, in rev-vdW-DF2. The worst temperature, ZrBr4's, was off by -44%.", "A second DFT program, our DFT code, repeated 44 early crystals' static energies on the same structures. It differed by a mean 1.5% in r²SCAN+rVV10, but was always lower in rev-vdW-DF2: by 4 to 7% for compounds with carbon, and by up to 18% for halides.", "In small crystals, 680 eV (six tested) or finer grids (five) moved the static energies by 0.6% at most. Another 3 Å on the least vacuum and the mesh's least repeat (eleven) moved them by up to 0.3%, or 2% in SbI3. A larger cell for the vibrations moved six crystals' entropies by up to 1.6%, and their lowest optical modes by up to 7%, but in 39 whose first cell had forces of over 0.04 eV/Å it moved the entropy by up to 6%, and in 17 of those a low mode by 10 to 58%. ", "For a random 30 early molecules of over 35 atoms, a longer search of the gas's shapes, from another seed, gained at most 0.6 kJ/mol (0.3% of the static energy). "], "spin": {"net_unpaired_electrons": "0", "about": "No other spin of the crystal's own molecule was calculated. The monomer's spin was chosen separately."}, "sublimation": [{"change": "Al2(NMe2)4(Me)2, crystal → Al2(NMe2)4(Me)2, gas", "static_energy_kJ_per_mol": {"rev-vdW-DF2": 106.4, "r²SCAN-D4": 96.8, "r²SCAN+rVV10": 109.8, "PBE0-D4": 89.0, "range": "20.8 kJ/mol, 21% of their mean size"}, "enthalpy_at_298_K_kJ_per_mol": {"rev-vdW-DF2": 103.6, "r²SCAN-D4": 94.0, "r²SCAN+rVV10": 107.0, "PBE0-D4": 86.2, "range": "20.8 kJ/mol, 21% of their mean size"}, "entropy_at_298_K_and_1_bar_J_per_mol_K": 216, "zero_point_change_kJ_per_mol": -1.6}, {"change": "1/2 Al2(NMe2)4(Me)2, crystal → AlC5H15N2 (the monomer), gas", "static_energy_kJ_per_mol": {"rev-vdW-DF2": 156.4, "r²SCAN-D4": 160.1, "r²SCAN+rVV10": 168.2, "PBE0-D4": 155.8, "range": "12.4 kJ/mol, 8% of their mean size"}, "enthalpy_at_298_K_kJ_per_mol": {"rev-vdW-DF2": 150.8, "r²SCAN-D4": 154.4, "r²SCAN+rVV10": 162.5, "PBE0-D4": 150.1, "range": "12.4 kJ/mol, 8% of their mean size"}, "entropy_at_298_K_and_1_bar_J_per_mol_K": 221, "zero_point_change_kJ_per_mol": -5.7}], "vapour_pressure_over_the_crystal": {"°C": [25, 50, 100, 150], "log10_Pa": {"r²SCAN-D4": [-0.2, 1.1, 3.1, 4.6], "r²SCAN+rVV10": [-2.5, -1.0, 1.3, 3.0], "PBE0-D4": [1.2, 2.3, 4.2, 5.6]}, "K_at_which_it_is_133_Pa_(1_Torr)": {"rev-vdW-DF2": 384, "r²SCAN-D4": 347, "r²SCAN+rVV10": 396, "PBE0-D4": 319, "range": "77 K, 21% of their mean size"}, "share_of_the_molecules_there": {"Al2(NMe2)4(Me)2": {"rev-vdW-DF2": 1.0, "r²SCAN-D4": 1.0, "r²SCAN+rVV10": 1.0, "PBE0-D4": 1.0}, "AlC5H15N2 (the monomer)": {"rev-vdW-DF2": 7.7e-07, "r²SCAN-D4": 1.6e-09, "r²SCAN+rVV10": 9.6e-08, "PBE0-D4": 6.7e-11}}}, "parts_of_the_first_static_energy_kJ_per_mol": {"parting_the_rigid_molecules_in_rev-vdW-DF2": 108.8, "their_relaxing_in_the_gas_in_rev-vdW-DF2": -2.3, "the_D4_term_of_r²SCAN-D4": 63.5, "the_D4_term_of_PBE0-D4": 101.3}, "in_rev-vdW-DF2": {"mean_bonds_Å": {"relaxed_crystal": {"Al–N": 1.929, "Al–C": 1.976}, "gas": {"Al–N": 1.93, "Al–C": 1.974}}, "crystal": {"density_g_per_cm3": 1.087, "short_contacts_between_molecules_Å": {"H···H": 2.1, "C···H": 2.69, "N···H": 2.77, "Al···C": 4.14}, "lowest_optical_modes_at_Γ_cm-1": "23 24 26 28 31 35 35 35 37 37 43 43", "space_group": "P2_1/c", "hall_symbol": "-P 2ybc", "cell_Å_and_degrees": [8.518, 15.118, 14.842, 90.0, 123.677, 90.0], "fractional_sites": "Al 0.0330 0.1615 0.2328; Al 0.3800 0.0809 0.2904; N 0.8071 0.1072 0.1424; N 0.6177 0.1245 0.3800; N 0.2255 0.0851 0.3522; N 0.1977 0.1648 0.1771; C 0.6320 0.1454 0.1188; C 0.7749 0.0198 0.0955; C 0.7779 0.0814 0.3887; C 0.6730 0.2097 0.4332; C 0.1568 0.9964 0.3578; C 0.3111 0.1276 0.4596; C 0.2740 0.2544 0.1832; C 0.1124 0.1314 0.0654; C 0.0132 0.2776 0.2863; C 0.3684 0.9633 0.2280; H 0.5243 0.1493 0.0300; H 0.6540 0.2129 0.1520; H 0.5676 0.1055 0.1534; H 0.6736 0.0212 0.0061; H 0.7150 0.9735 0.1276; H 0.9063 0.9896 0.1124; H 0.8969 0.0731 0.4748; H 0.8337 0.1199 0.3483; H 0.7399 0.0151 0.3515; H 0.7891 0.2035 0.5204; H 0.5555 0.2433 0.4302; H 0.7243 0.2554 0.3960; H 0.0394 0.0022 0.3689; H 0.2709 0.9580 0.4268; H 0.1058 0.9592 0.2830; H 0.2089 0.1296 0.4834; H 0.3545 0.1959 0.4588; H 0.4365 0.0904 0.5223; H 0.1610 0.2990 0.1230; H 0.3855 0.2516 0.1667; H 0.3353 0.2838 0.2637; H 0.0579 0.0639 0.0571; H 0.2181 0.1300 0.0443; H 0.9942 0.1739 0.0063; H 0.9554 0.2712 0.3367; H 0.9150 0.3205 0.2175; H 0.1473 0.3142 0.3348; H 0.4328 0.9649 0.1807; H 0.2241 0.9372 0.1732; H 0.4462 0.9129 0.2918"}, "gas": {"Al2(NMe2)4(Me)2": {"search": "The learned potential OrbMol-v2 relaxed 32 shaken starts, with any groups turned, and no other isomer tried. DFT relaxed the shape that it has in the crystal's start, and the potential's lowest. They ended within 0.3 kJ/mol.", "ligand_atoms_at_bonding_distance": "Al has 1 C and 3 N (×2)", "dipole_D": 0.42, "symmetry_within_0.3_Å": {"symmetry_number": 1}, "lowest_modes_cm-1": "28 52 56 79 108 118 127 133 141 144 155 160", "structure_Å": "Al 1.180 0.091 -0.882; Al -1.108 -0.083 0.827; N 1.524 1.652 -1.744; N -1.716 -1.483 1.815; N 0.822 0.322 1.059; N -0.703 -0.516 -1.068; C 2.673 1.792 -2.624; C 0.772 2.886 -1.691; C -2.917 -1.349 2.624; C -1.170 -2.817 1.949; C 1.087 1.674 1.603; C 1.559 -0.654 1.895; C -0.808 -1.955 -1.405; C -1.526 0.238 -2.041; C 2.471 -1.359 -1.237; C -2.201 1.555 0.966; H 2.370 2.052 -3.661; H 3.253 0.858 -2.671; H 3.360 2.596 -2.281; H 0.396 3.190 -2.693; H 1.386 3.734 -1.314; H -0.104 2.802 -1.029; H -2.711 -1.534 3.701; H -3.701 -2.077 2.321; H -3.347 -0.341 2.536; H -0.258 -2.951 1.348; H -1.893 -3.596 1.623; H -0.903 -3.053 3.003; H 2.164 1.913 1.546; H 0.776 1.735 2.662; H 0.538 2.439 1.041; H 2.636 -0.411 1.920; H 1.454 -1.672 1.498; H 1.176 -0.650 2.931; H -1.847 -2.311 -1.283; H -0.163 -2.561 -0.756; H -0.498 -2.134 -2.450; H -1.513 1.311 -1.819; H -2.576 -0.108 -2.012; H -1.145 0.094 -3.068; H 3.495 -1.068 -0.943; H 2.513 -1.608 -2.311; H 2.250 -2.301 -0.707; H -2.257 1.914 2.008; H -3.240 1.374 0.639; H -1.830 2.402 0.366"}, "AlC5H15N2 (the monomer)": {"search": "The learned potential OrbMol-v2 relaxed 40 shaken starts, with its groups turned and its ligands swung about the metal. DFT relaxed the shape that it has in the crystal's start, and the potential's lowest. They ended within 0.3 kJ/mol.", "net_unpaired_electrons": 0, "ligand_atoms_at_bonding_distance": "Al has 1 C and 2 N", "dipole_D": 0.15, "symmetry_within_0.3_Å": {"symmetry_number": 1, "is_chiral": true}, "lowest_modes_cm-1": "36 59 64 122 127 152 184 194 234 238 250 267", "structure_Å": "Al -0.344 -0.409 -0.162; N -0.733 1.292 -0.583; N 1.146 -0.782 0.766; C -0.211 2.474 0.080; C -1.653 1.646 -1.652; C 1.323 -2.056 1.444; C 2.310 0.071 0.921; C -1.539 -1.876 -0.677; H 0.403 3.100 -0.601; H 0.411 2.201 0.945; H -1.035 3.117 0.452; H -1.156 2.251 -2.437; H -2.506 2.246 -1.272; H -2.064 0.747 -2.135; H 1.461 -1.924 2.537; H 2.215 -2.597 1.068; H 0.448 -2.708 1.295; H 2.209 0.992 0.329; H 3.230 -0.445 0.579; H 2.479 0.361 1.980; H -0.994 -2.694 -1.176; H -2.342 -1.549 -1.354; H -2.028 -2.314 0.209"}}}, "run_times": ["r²SCAN single point on a molecule, to choose its spin, in VASP, 2 runs (23 to 46 atoms): 43 to 81 s each on 16 vCPUs (AMD EPYC, Intel Xeon).", "rev-vdW-DF2 relaxation of a crystal and its cell in VASP (184 atoms): 1,175 s on 16 vCPUs (AMD EPYC).", "rev-vdW-DF2 force constants of a crystal by finite differences in VASP, 20 runs (368 atoms): 2,011 to 5,294 s each on 32 vCPUs (AMD EPYC, Intel Xeon).", "phonons and free energies from the force constants, in Phonopy (184 atoms): 6 s on 4 vCPUs (Intel Xeon).", "single points on a crystal, up to r²SCAN+rVV10, in VASP (184 atoms): 712 s on 16 vCPUs (AMD EPYC).", "single points on a crystal, up to PBE0, in VASP (184 atoms): 4,621 s on 16 vCPUs (AMD EPYC).", "rev-vdW-DF2 single point on a molecule in its crystal's shape, in VASP (46 atoms): 118 s on 16 vCPUs (AMD EPYC).", "a search of a molecule's shapes, with the learned potential OrbMol-v2, 3 runs (23 to 46 atoms): 50 to 195 s each on 8 vCPUs (AMD EPYC).", "rev-vdW-DF2 relaxation of a molecule in VASP, 4 runs (23 to 46 atoms): 307 to 937 s each on 16 vCPUs (AMD EPYC).", "rev-vdW-DF2 force constants of a molecule by finite differences in VASP, 8 runs (23 to 46 atoms): 1,098 to 2,200 s each on 16 vCPUs (AMD EPYC, Intel Xeon).", "single points on a molecule, up to r²SCAN+rVV10, in VASP, 2 runs (23 to 46 atoms): 164 to 411 s each on 16 vCPUs (AMD EPYC, Intel Xeon).", "single points on a molecule, up to PBE0, in VASP, 2 runs (23 to 46 atoms): 131 to 379 s each on 16 vCPUs (AMD EPYC)."]}